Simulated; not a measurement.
{"formula": "Y3InO6", "space_group": "R-3", "property": "infrared spectrum", "method": {"name": "r²SCAN, from the harmonic vibrations at Γ and the Born charges", "program": "dft", "known_error": "In our tests of r²SCAN on 200 measured infrared and Raman lines of 41 crystals, half of the frequencies were within 1.6% and nine in ten within 7%, soft ones worst, but no intensity was compared with a measurement."}, "notes": ["By symmetry, the optical modes are 9Ag + 9Eg, seen in Raman spectra alone; and 10Au + 10Eu, seen in infrared spectra alone.", "Only a few kinds of bond are examined in naming a mode's motion, so it may also stretch others.", "The lines are at their harmonic, transverse frequencies. Stability away from Γ wasn't calculated. Intensities are areas, averaged over directions and for a mole of the formula as it's written. A relative one has the largest as 100, and is null where symmetry forbids the line. Brackets give the direction of the field that is absorbed. Only the main shares of the kinetic energy are given.", "The remaining notes are on the crystal's structure and ground state.", "The gap in r²SCAN is typically 20 to 30% too narrow, by our tests."], "caution": "The crystal's structure or ground state is in some doubt; see the notes after the results.", "structure": {"cell": {"a": 9.52, "c": 11.063}, "sites": [["Y", "18f", 0.0407, 0.2665, 0.2065], ["In", "3a", 0, 0, 0], ["In", "3b", 0, 0, 0.5], ["O", "18f", 0.0267, 0.2136, 0.4028], ["O", "18f", 0.028, 0.1872, 0.8752]], "relaxed_in": "r²SCAN", "starting_structure": "a calculated one from the Alexandria database"}, "values": {"infrared_active_lines": 20, "strongest_line_cm-1": 340, "its_intensity_km_per_mol": 2127, "total_intensity_km_per_mol": 7820, "highest_polar_longitudinal_frequency_cm-1": 628, "lines": [{"frequency_cm-1": 98, "symmetry": "Eu (⊥ c)", "relative_intensity": 0, "raman_active": false, "kinetic_energy": "Y 57%, In 27%, O 16%"}, {"frequency_cm-1": 108, "symmetry": "Au (∥ c)", "relative_intensity": 0, "raman_active": false, "kinetic_energy": "In 47%, Y 42%"}, {"frequency_cm-1": 143, "symmetry": "Eu (⊥ c)", "relative_intensity": 0, "raman_active": false, "kinetic_energy": "In 49%, Y 43%"}, {"frequency_cm-1": 149, "symmetry": "Ag", "relative_intensity": null, "raman_active": true, "kinetic_energy": "Y 94%"}, {"frequency_cm-1": 166, "symmetry": "Eg", "relative_intensity": null, "raman_active": true, "kinetic_energy": "Y 94%"}, {"frequency_cm-1": 169, "symmetry": "Au (∥ c)", "relative_intensity": 0, "raman_active": false, "kinetic_energy": "Y 64%, In 30%"}, {"frequency_cm-1": 173, "symmetry": "Au (∥ c)", "relative_intensity": 0, "raman_active": false, "kinetic_energy": "In 54%, Y 43%"}, {"frequency_cm-1": 180, "symmetry": "Ag", "relative_intensity": null, "raman_active": true, "kinetic_energy": "Y 98%"}, {"frequency_cm-1": 201, "symmetry": "Eg", "relative_intensity": null, "raman_active": true, "kinetic_energy": "Y 88%"}, {"frequency_cm-1": 209, "symmetry": "Eu (⊥ c)", "relative_intensity": 0, "raman_active": false, "kinetic_energy": "In 60%, Y 36%"}, {"frequency_cm-1": 241, "symmetry": "Ag", "relative_intensity": null, "raman_active": true, "kinetic_energy": "Y 94%"}, {"frequency_cm-1": 243, "symmetry": "Eu (⊥ c)", "relative_intensity": 5, "raman_active": false, "kinetic_energy": "Y 65%, In 22%"}, {"frequency_cm-1": 254, "symmetry": "Eg", "relative_intensity": null, "raman_active": true, "kinetic_energy": "O 59%, Y 41%"}, {"frequency_cm-1": 266, "symmetry": "Au (∥ c)", "relative_intensity": 1, "raman_active": false, "kinetic_energy": "Y 66%, In 19%"}, {"frequency_cm-1": 267, "symmetry": "Eg", "relative_intensity": null, "raman_active": true, "kinetic_energy": "Y 60%, O 40%"}, {"frequency_cm-1": 292, "symmetry": "Eu (⊥ c)", "relative_intensity": 62, "raman_active": false, "kinetic_energy": "O 77%, Y 18%", "motion": "stretches Y–O"}, {"frequency_cm-1": 299, "symmetry": "Ag", "relative_intensity": null, "raman_active": true, "kinetic_energy": "O 99%", "motion": "stretches Y–O"}, {"frequency_cm-1": 317, "symmetry": "Au (∥ c)", "relative_intensity": 23, "raman_active": false, "kinetic_energy": "O 79%, In 16%"}, {"frequency_cm-1": 328, "symmetry": "Eg", "relative_intensity": null, "raman_active": true, "kinetic_energy": "O 92%"}, {"frequency_cm-1": 340, "symmetry": "Eu (⊥ c)", "relative_intensity": 100, "raman_active": false, "kinetic_energy": "O 86%"}, {"frequency_cm-1": 346, "symmetry": "Au (∥ c)", "relative_intensity": 2, "raman_active": false, "kinetic_energy": "O 94%", "motion": "stretches Y–O"}, {"frequency_cm-1": 353, "symmetry": "Au (∥ c)", "relative_intensity": 54, "raman_active": false, "kinetic_energy": "O 90%", "motion": "stretches Y–O"}, {"frequency_cm-1": 359, "symmetry": "Eg", "relative_intensity": null, "raman_active": true, "kinetic_energy": "O 97%", "motion": "stretches Y–O"}, {"frequency_cm-1": 360, "symmetry": "Eu (⊥ c)", "relative_intensity": 29, "raman_active": false, "kinetic_energy": "O 90%", "motion": "stretches Y–O"}, {"frequency_cm-1": 367, "symmetry": "Ag", "relative_intensity": null, "raman_active": true, "kinetic_energy": "O 97%", "motion": "stretches Y–O"}, {"frequency_cm-1": 373, "symmetry": "Ag", "relative_intensity": null, "raman_active": true, "kinetic_energy": "O 95%", "motion": "stretches Y–O"}, {"frequency_cm-1": 402, "symmetry": "Eu (⊥ c)", "relative_intensity": 37, "raman_active": false, "kinetic_energy": "O 92%", "motion": "stretches Y–O"}, {"frequency_cm-1": 404, "symmetry": "Ag", "relative_intensity": null, "raman_active": true, "kinetic_energy": "O 99%", "motion": "stretches Y–O"}, {"frequency_cm-1": 410, "symmetry": "Au (∥ c)", "relative_intensity": 21, "raman_active": false, "kinetic_energy": "O 93%", "motion": "stretches In–O"}, {"frequency_cm-1": 437, "symmetry": "Eg", "relative_intensity": null, "raman_active": true, "kinetic_energy": "O 98%", "motion": "stretches Y–O"}, {"frequency_cm-1": 454, "symmetry": "Au (∥ c)", "relative_intensity": 11, "raman_active": false, "kinetic_energy": "O 92%", "motion": "stretches Y–O"}, {"frequency_cm-1": 472, "symmetry": "Eg", "relative_intensity": null, "raman_active": true, "kinetic_energy": "O 99%", "motion": "stretches Y–O"}, {"frequency_cm-1": 492, "symmetry": "Eu (⊥ c)", "relative_intensity": 11, "raman_active": false, "kinetic_energy": "O 97%", "motion": "stretches In–O and Y–O"}, {"frequency_cm-1": 561, "symmetry": "Eg", "relative_intensity": null, "raman_active": true, "kinetic_energy": "O 98%", "motion": "stretches Y–O"}, {"frequency_cm-1": 562, "symmetry": "Au (∥ c)", "relative_intensity": 5, "raman_active": false, "kinetic_energy": "O 98%", "motion": "stretches Y–O and In–O"}, {"frequency_cm-1": 573, "symmetry": "Eu (⊥ c)", "relative_intensity": 5, "raman_active": false, "kinetic_energy": "O 97%", "motion": "stretches Y–O"}, {"frequency_cm-1": 579, "symmetry": "Ag", "relative_intensity": null, "raman_active": true, "kinetic_energy": "O 98%", "motion": "stretches In–O and Y–O"}, {"frequency_cm-1": 614, "symmetry": "Ag", "relative_intensity": null, "raman_active": true, "kinetic_energy": "O 99%", "motion": "stretches In–O and Y–O"}]}, "ground_state": {"method": "r²SCAN", "program": "dft", "energy_above_hull_meV_per_atom": 9, "magnetic_order": "none"}, "notes_on_the_results": {"notes": ["The Born charges, as means over directions and each element's atoms, are 3.62 for Y, 3.25 for In and −2.35 for O. A line's dipole needn't follow from the mean Born charges, since their principal values run from −2.85 to −1.75 for O.", "The remaining notes are on the crystal's structure and ground state.", "Learned potentials relaxed some other structures of this formula and put them higher, and DFT didn't calculate them, so one may still be lower."]}, "run_times": {"this_property": ["r²SCAN DFPT Γ-point phonons, permittivity and Born charges with their ground state (20 atoms, 32 k-points, further k-points of its own for the field's response): 24 s on 16 vCPUs (AMD EPYC)."]}}